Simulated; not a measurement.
{"formula": "Ag3Mg4F12", "space_group": "Im-3", "property": "electric field gradients and quadrupole couplings", "method": {"name": "r²SCAN", "program": "dft", "known_error": "In our tests on 74 crystals, none a known magnet or with a U, 83 quadrupole couplings lay typically 10% from the measured ones, but small ones can be far off, and in four salts with nearly degenerate d orbitals Fe's Mössbauer splittings were mostly 1.6 to 3 times too large."}, "notes": ["The gradients are for atoms at rest. Vzz is the tensor's principal value of largest size. A coupling is the size of eQVzz/h, for the isotope's tabulated quadrupole moment Q (Stone, IAEA, INDC(NDS)-0833, 2021).", "The gradients are those of the magnetic state, whose order, uneven filling of the orbitals or slight distortion can give a site a gradient or an asymmetry that the structure's symmetry forbids. Where it makes a site's atoms differ, the largest is given. An NQR line leaves out the hyperfine field of that order, which would split it.", "The remaining notes are on the crystal's structure and ground state.", "Without a U, r²SCAN can turn an insulating oxide or halide with moments into a metal.", "r²SCAN can give a metal moments that are too large, or that the real one lacks, and can choose the wrong order."], "caution": "Some of these results are doubtful; see the notes after them.", "values": {"sites": {"Ag": {"Vzz_1e21_V_per_m2": 1.39, "asymmetry": 0.14}, "Mg": {"Vzz_1e21_V_per_m2": 0.26, "asymmetry": 0.0, "Vzz_axis": "along ⟨111⟩", "isotope": "25Mg", "quadrupole_coupling_size_MHz": 1.25, "highest_NQR_line_MHz": 0.376}, "F": {"Vzz_1e21_V_per_m2": -4.54, "asymmetry": 0.05}}}, "structure": {"cell": {"a": 7.762}, "sites": [["Ag", "6b", 0, 0.5, 0.5], ["Mg", "8c", 0.25, 0.25, 0.25], ["F", "24g", 0, 0.2131, 0.2924]], "relaxed_in": "r²SCAN", "starting_structure": "a calculated one from the Alexandria database"}, "ground_state": {"method": "r²SCAN", "program": "dft", "energy_above_hull_meV_per_atom": 22, "magnetic_order": "ferromagnetic", "kind_of_order_is_decided_in_this_method": false}, "notes_on_the_results": {"notes": ["Among the atoms of Mg, Vzz lies along 4 different directions.", "At Ag and F, a coarser mesh of k-points may change the gradient by up to a quarter, or by 0.04 × 10²¹ V/m² where it is small.", "The remaining notes are on the crystal's structure and ground state.", "The magnetic order is undecided, since the lowest states are too close to rank with confidence."]}, "run_times": {"this_property": ["r²SCAN single point with electric field gradients, 2 runs (19 atoms, spin-polarised): 19 s (8×8×8 k-mesh) and 28 s (864 k-points) on 16 vCPUs (AMD EPYC)."]}}